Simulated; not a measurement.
{"formula": "Ba2As", "space_group": "I4/mmm", "property": "Bader charges", "method": {"name": "r²SCAN+rVV10, with Bader's analysis of the density", "program": "our DFT code", "known_error": "In our tests on over 100 crystals, our DFT code's and VASP's mean charges of an element differed by 0.01 e in the median, and by about 0.3 e at most, in perchlorates, where our DFT code's match a calculation with all the electrons."}, "notes": ["Sites are numbered by element in the order of the structure's list, and are given only where an element's atoms differ by 0.05 e or more.", "A Bader charge is not an oxidation state: in a salt it's usually smaller, and in an alloy it also counts how the atoms share the space.", "Our own script averages the atoms' charges, and gives any maximum of the density on a bond between two like atoms of a non-metal or metalloid to those atoms.", "Electrons between the atoms, as in an electride, count as an atom's unless the density has a maximum there."], "values": {"mean_charges_e": {"Ba": 0.96, "As": -1.92}, "charges_of_unlike_sites_e": {"Ba1": 0.71, "Ba2": 1.21}, "mean_basin_volumes_Å3": {"Ba": 32.6, "As": 46.0}}, "structure": {"cell": {"a": 4.978, "c": 17.949}, "sites": [["Ba", "4c", 0, 0.5, 0], ["Ba", "4e", 0, 0, 0.1838], ["As", "4e", 0, 0, 0.3672]], "relaxed_in": "r²SCAN+rVV10", "starting_structure": "a calculated one from the Materials Project"}, "ground_state": {"method": "r²SCAN+rVV10", "program": "our DFT code", "energy_above_hull_meV_per_atom": 65, "magnetic_order": "none"}, "run_times": {"this_property": ["Our DFT code, r²SCAN+rVV10 single point with Bader charges (6 atoms, 392 k-points): 21 s on 4 vCPUs (AMD EPYC)."]}}